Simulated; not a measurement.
{"formula": "SrO", "space_group": "Fm-3m", "property": "the electronic and static permittivities, Born charges and optical vibrations at Γ", "method": {"name": "a repeat of the dielectric response, starting from the crystal as relaxed in r²SCAN", "program": "VASP 6.6.1", "run_in": "r²SCAN", "the_first_calculation_was_run_in": "r²SCAN", "as_run": ["VASP calculated the response to a field from finite fields, and the vibrations at Γ from displacements in r²SCAN, for the crystal as our DFT code relaxed it."], "by_quantity": ["birefringence: r²SCAN, of the electrons alone, at long wavelengths; in size", "refractive index: r²SCAN, of the electrons alone, at long wavelengths"], "the_first_calculation_in_general": "Perturbation theory gives the electronic permittivity and, except in most magnets, the Born charges. Where it can't take the ground state's functional, another stands in. Harmonic vibrations give the ions' part. Against measurements, r²SCAN's electronic permittivity was typically 5% off (HSE06's 2%), at worst 31% high or 66% low, and the top frequency 3%. Across 120 crystals, r²SCAN's static permittivity was typically 4% off below 20, and 21% above. Our DFT code gives the electrons' response and force constants. A repeat uses VASP. Our own scripts take slopes where runs give only forces or Berry phases, impose symmetry and sum rules, find the modes, and apply Gonze and Lee's formulas.", "caveats": ["VASP's response to a field is on a fixed k-mesh, and unlike our DFT code's has no test of its own error."]}, "notes": ["VASP calculated the response to a field from finite fields, and the vibrations at Γ from displacements in r²SCAN, for the crystal as our DFT code relaxed it.", "VASP's response to a field is on a fixed k-mesh, and unlike our DFT code's has no test of its own error. We set its finite fields up to 2.5 times as strong as those from which VASP warns of tunnelling."], "values": {"electronic_permittivity": 3.52, "static_permittivity": 17.1, "refractive_index": 1.876, "birefringence": 0, "lowest_optical_vibration_at_Γ_in_cm⁻¹": 213, "highest_vibration_at_Γ_without_the_longitudinal_shift_in_cm⁻¹": 213, "highest_vibration_at_Γ_with_the_longitudinal_shift_in_cm⁻¹": 470}, "structure": {"cell": {"a": 5.16}, "sites": [["Sr", "4a", 0, 0, 0], ["O", "4b", 0.5, 0.5, 0.5]], "relaxed_in": "r²SCAN", "starting_structure": "a measured one from the Crystallography Open Database"}, "notes_on_the_results": {"notes": ["Electronic permittivity ε∞, with the ions held: 3.52. Well below the gap and above the vibrations, the mean gives a refractive index of 1.876.", "Born charges in e, as means over directions: Sr +2.42, O −2.42.", "Static permittivity, with the ions free and the cell held: 17.1. The ions' part comes from the vibration at 213 cm⁻¹, whose kinetic energy is 85% O and 15% Sr.", "Optical vibrations at Γ, without the longitudinal shift, in cm⁻¹: 213* (×3). Those marked * are infrared-active. With the field that a long polar wave brings, the highest frequency in any direction is 470 cm⁻¹."]}, "run_times": {"this_calculation": ["VASP, r²SCAN finite-field permittivity and Born charges with their ground state (2 atoms, 7×7×7 k-mesh): 12 min on 16 vCPUs (AMD EPYC).", "VASP, r²SCAN forces in one displaced cell for Γ phonons, 2 runs (2 atoms, 7×7×7 k-mesh): 19 to 25 s each on 16 vCPUs (AMD EPYC).", "Together these used 3.3 vCPU-hours."]}}